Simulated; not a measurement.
{"formula": "Sc5Ga3Al", "space_group": "P6_3/mcm", "property": "relaxed structure and formation energy", "method": {"name": "r²SCAN", "program": "dft", "known_error": "On alloys and other crystals with few anions or none in our tests, it missed measured formation enthalpies by 0.05 eV per atom and volumes by 1.5% on average. Its competing phases and elements may have used any of our builds. Put on one zero, their energies agreed within 0.13 meV per atom in nine of ten, but about one magnetic run in fifty ended in another state."}, "notes": ["A learned potential took the relaxation's first steps, and DFT finished it. No distortion of lower symmetry was looked for, except any that an order of spins or orbitals brings, so the crystal may be unstable against one.", "The hull is built from a list of measured and predicted phases of these elements, in the same method. Most of those were relaxed by a learned potential and then loosely by DFT, which in a few left the potential's cell as it was.", "In our tests the cohesive energies of 22 transition metals missed by 0.4 eV per atom on average, and a compound carries its elements' errors in proportion.", "The states at the Fermi level are averaged over about 0.1 eV.", "A label such as Sc1 counts that element's sites, in the structure's order.", "The formation energy is relative to hcp Sc (ferromagnetic in r²SCAN, unlike the real metal; the moments lower that metal by about 40 meV per Sc atom), α-Ga and fcc Al.", "Our list of phases has no other structure of this formula, so none was compared."], "caution": "Some of these results are doubtful; see the notes after them.", "structure": {"cell": {"a": 8.274, "c": 5.98}, "sites": [["Sc", "4d", "1/3", "2/3", 0], ["Sc", "6g", 0.2907, 0, 0.25], ["Ga", "6g", 0.6307, 0, 0.25], ["Al", "2b", 0, 0, 0]], "relaxed_in": "r²SCAN", "before_relaxation": {"source": "a calculated one from the Alexandria database", "space_group": "P6_3/mcm", "cell": {"a": 8.308, "c": 5.987}, "sites": [["Sc", "4d", "1/3", "2/3", 0], ["Sc", "6g", 0.2913, 0, 0.25], ["Ga", "6g", 0.6309, 0, 0.25], ["Al", "2b", 0, 0, 0]]}}, "values": {"formation_energy_eV_per_atom": -0.567, "energy_above_hull_meV_per_atom": 57, "cohesive_energy_eV_per_atom": 4.15, "band_gap_eV": 0.0, "states_at_fermi_level_per_eV_per_atom": 0.59, "unenhanced_sommerfeld_coefficient_mJ_per_K2_per_mol_of_atoms": 1.39, "density_g_per_cm3": 4.32, "volume_Å3_per_atom": 19.7, "magnetic_order": "ferromagnetic", "kind_of_order_is_decided_in_this_method": false, "net_moment_μB_per_formula_unit": 0.68, "dimensions_of_bonding": 3, "is_polar": false, "nearest_neighbours_Å": {"Sc–Ga": 2.79, "Sc–Al": 2.83, "Sc–Sc": 2.99}, "neighbours": {"Sc1": "8 Sc (2 at 2.99 and 6 at 3.31 Å) and 6 Ga at 3.02 Å", "Sc2": "5 Ga (2 at 2.79, 1 at 2.81 and 2 at 3.06 Å), 2 Al at 2.83 Å and 4 Sc at 3.31 Å", "Ga": "9 Sc at 2.79 to 3.06 Å", "Al": "6 Sc at 2.83 Å and 2 Al at 2.99 Å"}, "shortest_distances_of_other_pairs_Å": {"Ga–Al": 3.4, "Ga–Ga": 3.69}, "lowest_mixture_of_other_formulas": [{"formula": "Sc3Ga2", "space_group": "I4/mcm", "share_of_atoms": 0.833, "formation_energy_eV_per_atom": -0.643, "structure_is_from": "the Materials Project"}, {"formula": "ScAl2", "space_group": "Fd-3m", "share_of_atoms": 0.167, "formation_energy_eV_per_atom": -0.53, "structure_is_from": "the Materials Project"}], "energy_above_that_mixture_meV_per_atom": 57}, "notes_on_the_results": {"notes": ["The magnetic order is undecided, since the lowest states are too close to rank with confidence. DFT often gives a metal weak moments that the real one lacks, so this one's may not be real."]}, "run_times": {"relaxation_and_ground_state": ["The learned potential PET-MAD, first guess at the structure, which DFT may not use (18 atoms): 12 s on 4 vCPUs (Intel Xeon).", "r²SCAN single point, 2 runs (18 atoms): 14 s (175 k-points, light settings) and 33 s (36 k-points, spin-polarised) on 4 vCPUs (AMD EPYC).", "r²SCAN single point, 11 runs: from 10 s (18 atoms, 175 k-points, spin-polarised, light settings) to 73 s (36 atoms, 126 k-points, spin-polarised, light settings) on 16 vCPUs (AMD EPYC), summing to 4.8 min.", "r²SCAN relaxation (18 atoms, 175 k-points, spin-polarised, 5 steps): 28 s on 16 vCPUs (AMD EPYC).", "r²SCAN single point with band energies (18 atoms, 324 k-points, bands at 78 k-points, spin-polarised): 36 s on 16 vCPUs (AMD EPYC).", "Together these used 98 vCPU-minutes."]}}